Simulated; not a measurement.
{"formula": "RuAsSe", "space_group": "P2_1", "property": "point defect", "of": {"defect": "Cl on Se's site", "site": ["Se", "2a", 0.3461, 0.8808, 0.8799]}, "method": {"name": "r²SCAN supercell at one k-point, searched from several starting structures in PBEsol, corrected for its size, and set against HSE06's band edges", "program": "VASP 6.6.1, with our DFT code for the band edges and the permittivity, and pydefect 0.10.1 for the correction"}, "notes": ["Charges from +1 to −1 were calculated, in a supercell of 72 atoms whose images lie 11.5 Å apart. There, at one mean-value k-point, away from Γ, VASP relaxed eleven defect structures with PBEsol, and then, with r²SCAN, the best at each charge that the defect held. A relaxation stops, often at its first step in the second functional, once it is predicted to gain under 4 meV more in the first or 8 meV in the second, and that gain is counted. One that runs out of steps may have up to 50 meV left. The size correction (after Kumagai and Oba) uses a static permittivity of 23 to 26 by axis. Of two sites it is on the one that is lowest at a charge of +1, by 0.05 eV in PBEsol. Its other charges were started only there, and on another site its levels may differ.", "Cl₂ is taken as no richer than at 1000 K and 1 bar, and all else is at 0 K.", "Only the nearest neighbours are listed, so longer bonds may be left out."], "caution": "Some of these results are doubtful; see the notes after them.", "structure": {"cell": {"a": 6.12, "b": 6.09, "c": 6.201, "beta": 112.98}, "sites": [["Ru", "2a", 0.2243, 0, 0.4571], ["Ru", "2a", 0.2247, 0.4985, 0.9591], ["As", "2a", 0.1553, 0.1397, 0.0737], ["As", "2a", 0.3501, 0.6332, 0.3758], ["Se", "2a", 0.1603, 0.3748, 0.5672], ["Se", "2a", 0.3461, 0.8808, 0.8799]], "relaxed_in": "r²SCAN", "starting_structure": "a calculated one from the Open Quantum Materials Database"}, "values": {"host_band_gap_eV": 1.69, "stable_charges": [1, 0], "further_charges_may_be_stable": true, "transition_levels": [{"charges": "+1/0", "above_valence_band_eV": 1.37, "below_conduction_band_eV": 0.32}], "formation_energy_with_fermi_level_at_valence_band_top_eV": {"+1": 0.11, "0": 1.49}, "formation_energy_with_fermi_level_in_mid_gap_eV": 0.96, "growth_for_these_energies": {"favours_the_defect": "most", "chemical_potentials_from_elements_at_0_K_eV": {"Cl": -1.2, "Se": -0.86}, "in_equilibrium_with": ["Cl₂ gas at 1000 K and 1 bar", "elemental Ru", "solid RuAs₂ from the Materials Project"]}, "unpaired_electrons": {"+1": 0, "0": 1}}, "ground_state": {"method": "r²SCAN", "program": "our DFT code", "energy_above_hull_meV_per_atom": 33, "magnetic_order": "none"}, "notes_on_the_results": {"notes": ["Aligned by the mean electrostatic potential, HSE06's valence-band top lies 0.40 eV below r²SCAN's, and its conduction-band bottom 0.24 eV above r²SCAN's, whose gap is 1.04 eV with the supercell's settings. Unless it is said below, a deep level stays put while those edges move, so its depth changes by that edge's shift.", "At a charge of 0 the electron has a wide orbital made of the band's own states, so that electron's energy is counted from the conduction-band bottom, and moves with it from r²SCAN to HSE06.", "At a charge of +1, it has 3 Ru at 2.52 to 2.56 Å and 1 As at 2.73 Å, where Se had 3 Ru at 2.52 to 2.55 Å and 1 As at 2.53 Å. At a charge of 0, with one unpaired electron and 48% of the atoms' spin on two Ru, it has 3 Ru at 2.53 to 2.63 Å and 1 As at 2.69 Å, where Se had 3 Ru at 2.52 to 2.55 Å and 1 As at 2.53 Å.", "The following capture's numbers are only for information, and aren't settled, since a carrier has a wide orbital, which so small a cell confines. At a charge of 0 the defect can capture a hole from the valence-band top, which frees 1.37 eV. The atoms then move, by 1.1 amu^½ Å in mass-weighted distance, and give 0.10 eV to phonons, so the emission peaks at 1.27 eV. Of that relaxation, 0.02 eV is the correction for the cell's size, mostly for the ions' polarisation beyond it. The motion and its forces are only those within the cell. They relax too little within the cell for the phonons' energy to be told from noise, but by a classical estimate the band is 0.17 eV wide at half its height at 300 K. As it came, that energy is 29 meV, for a Huang–Rhys factor of 3.6, which is only for information. The two states' parabolas cross 4.0 eV up, which is the classical barrier to capture without light. Any error in HSE06's gap passes into these energies.", "This method has missed carriers that trap themselves on low-spin Co in its oxides, so it may miss one on Ru here, and a level near a band edge may in truth be deeper. At a charge of −1 the extra electrons spread widely from each of the search's usual starting structures that settled in PBEsol, whose conduction band lies too low. So four distorted starting structures were relaxed again at a k-point where that band lies 0.23 eV higher. None gave a settled structure with those electrons localised in the gap. A DX centre isn't ruled out.", "These further numbers aren't settled. A state at a charge of −1 isn't counted, since a carrier is too loosely held for this method to be trusted on its energy. If it is counted, then by r²SCAN's own states, at +1, 0 and −1, (0/−1) lies 0.11 eV below the conduction-band bottom. A carrier in a wide orbital is counted from its band edge there, and moves with it from r²SCAN to HSE06. The energy of so spread an electron depends on the cell. At its one k-point, the perfect crystal's lowest empty level lies 0.00 eV above the conduction-band bottom.", "The remaining notes are on the crystal's structure and ground state.", "The crystal lies 33 meV per atom above another structure of this formula, one from our own calculations in space group P2_1/c.", "At its size, the gap in r²SCAN is typically 20 to 40% too narrow, by our tests, and can be under half the real one."], "on_the_method": {"known_error": "Twenty donors' levels were 0.15 eV from measured ones on average, but the seven deeper than 0.1 eV were 0.4 off and the worst 1.4; formation energies were 0.5 eV off for Schottky and Frenkel pairs, nearly all in halides, and a like calculation of neutral oxygen vacancies was 0.8 eV off."}}, "run_times": {"this_property": ["Our DFT code, r²SCAN single point (12 atoms, 48 k-points): 19 s on 4 vCPUs (Intel Xeon).", "Our DFT code, HSE06 single point with band energies (12 atoms, 72 k-points, bands at 6 k-points): 4.7 min on 16 vCPUs (Intel Xeon).", "Our DFT code, r²SCAN single point with band energies (12 atoms, 96 k-points, bands at 4 k-points): 29 s on 4 vCPUs (Intel Xeon).", "Our DFT code, r²SCAN DFPT Γ-point phonons, permittivity and Born charges with their ground state (12 atoms, 5×5×5 k-mesh, further k-points of its own for the field's response): 3.1 min on 16 vCPUs (Intel Xeon).", "pydefect, finite-size charge corrections, 13 runs: 2 to 5 s each on 4 vCPUs, summing to 37 s.", "Its runs, timed or not, include those on the perfect crystal, and any on an element, but not those behind its hull of competing phases."]}}